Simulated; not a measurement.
{"material": "amorphous B₆₃H₃₀N₇ at 1.746 g/cm³", "nominal_atomic_percent": {"B": 63.0, "H": 30.0, "N": 7.0}, "how_its_cells_were_made": "Learned potentials (NEPs) cooled 6 melts of about 127 atoms (starting temperature 2100 to 2500 K) at 4.9 to 22 K/ps, at the stated density. Of several coolings of each, the amorphous one of lowest energy was annealed by the learned potential PET-MAD. The amorphous ones were 6 from NEP89. VASP, in r²SCAN+rVV10 without spin, then relaxed each glass's atoms at 0 K. Springs hindered gas molecules from forming while it was hot. The density is an input. So fast a quench leaves far more dangling bonds than a real film has, and the composition may really crystallise or unmix.", "cell": "Number 1 of 6. One cell's values scatter about the glass's.", "atoms_in_the_cell": {"B": 79, "H": 38, "N": 9}, "structure": {"method": "A learned potential's quench, last relaxed in r²SCAN+rVV10 by our DFT code.", "cubic_cell_side_angstrom": 9.894, "positions_angstrom": {"B": [[8.87, 4.54, 0.38], [7.21, 6.35, 9.39], [4.53, 7.53, 8.9], [8.24, 6.4, 7.61], [0.79, 6.22, 3.45], [0.79, 0.8, 0.96], [0.68, 6.05, 8.65], [1.57, 3.12, 9.39], [1.42, 6.54, 1.14], [5.75, 6.68, 6.27], [2.2, 5.7, 5.94], [6.8, 1.32, 4.66], [7.23, 0.23, 5.98], [7.4, 5.01, 8.12], [5.79, 9.82, 4.96], [4.48, 3.26, 5.02], [4.48, 5.82, 8.69], [1.43, 9.35, 4.98], [9.49, 2.51, 8.83], [8.63, 3.93, 8.66], [5.43, 6.51, 0.08], [1.99, 3.36, 1.27], [7.44, 7.86, 8.21], [8.46, 8.9, 6.17], [0.41, 4.42, 1.36], [5.09, 7.07, 4.76], [6.2, 7.93, 9.29], [8.66, 6.44, 1.94], [6.18, 2.91, 5.3], [5.97, 5.07, 9.09], [2.25, 5.57, 4.13], [8.94, 3.17, 1.74], [9.89, 8.6, 2.31], [4.13, 0.25, 5.89], [7.36, 1.93, 6.2], [3.41, 1.9, 5.27], [4.86, 0.92, 7.66], [9.85, 1.63, 2.22], [0.71, 3.15, 2.5], [0.12, 8.3, 5.42], [2.56, 8.6, 3.92], [0.8, 1.45, 9.27], [0.84, 8.13, 3.71], [8.99, 9.45, 7.79], [3.37, 1.54, 6.96], [4.44, 2.64, 7.74], [2.99, 8.83, 5.66], [7.18, 5.69, 6.46], [9.89, 1.01, 7.81], [2.14, 4.32, 8.33], [0.01, 8.16, 7.24], [9.14, 1.56, 0.59], [7.37, 7.37, 6.55], [6.63, 0.92, 7.43], [5.67, 9.58, 6.7], [2.19, 1.81, 0.39], [6.39, 8.1, 4.26], [4.98, 1.6, 4.45], [5.52, 5.21, 7.27], [9.66, 6.87, 4.64], [0.83, 9.33, 8.19], [5.09, 3.74, 6.57], [2.94, 7.19, 6.41], [6.13, 2.56, 7.28], [1.55, 8.67, 6.6], [0.96, 8.44, 9.6], [8.18, 7.7, 4.96], [0.68, 6.68, 6.19], [3.4, 7.05, 4.61], [0.72, 5.42, 4.98], [1.69, 1.8, 2.08], [5.76, 8.08, 7.46], [7.6, 8.11, 3.18], [8.17, 2.96, 0.1], [3.47, 3.22, 6.44], [5.98, 9.2, 3.16], [4.38, 6.86, 7.31], [2.37, 7.06, 3.25], [0.36, 4.37, 9.15]], "H": [[6.73, 3.08, 8.13], [8.14, 8.9, 8.69], [5.89, 4.11, 9.78], [7.42, 1.4, 3.65], [4.29, 2.98, 8.87], [9.08, 6.53, 0.07], [4.85, 0.64, 2.04], [2.72, 4.64, 3.61], [4.77, 1.66, 3.29], [8.42, 2.46, 6.29], [1.47, 3.8, 6.48], [0.36, 1.39, 6.74], [2.46, 1.83, 4.59], [3.38, 7.31, 1.3], [3.66, 8.25, 9.28], [7.03, 2.64, 0.15], [2.4, 1.16, 7.49], [5.57, 9.28, 1.13], [8.1, 3.4, 2.55], [8.01, 5.86, 2.76], [4.36, 3.99, 4.09], [3.11, 9.3, 3.13], [6.45, 8.9, 0.03], [8.33, 0.68, 0.46], [2.98, 3.98, 1.5], [7.14, 0.74, 8.48], [0.15, 4.41, 5.23], [7.62, 5.04, 5.58], [4.63, 0.43, 8.73], [1.8, 9.0, 1.49], [5.26, 6.42, 1.26], [0.79, 3.54, 3.6], [6.78, 3.7, 4.64], [9.38, 0.94, 3.08], [2.43, 1.31, 2.84], [3.26, 1.37, 0.13], [3.22, 5.1, 8.88], [1.14, 0.58, 4.8]], "N": [[5.4, 9.68, 2.04], [0.35, 5.91, 2.01], [2.58, 6.91, 1.79], [8.55, 8.04, 2.14], [9.78, 6.64, 7.52], [8.32, 6.0, 0.51], [1.08, 6.98, 9.66], [2.31, 4.29, 6.8], [0.86, 9.13, 1.1]]}}, "density": {"method": "It's an input.", "g_per_cm3": 1.75}, "pressure": {"method": "The static pressure at that density, in r²SCAN+rVV10 by our DFT code.", "known_error": "It was within 1.5 GPa of VASP's in 19 films. It depends on the quench, and isn't a prediction of a deposited film's stress.", "gpa": 0.5}, "thermal_conductivity": {"method": "Calculated by the harmonic theory of Allen and Feldman, in r²SCAN+rVV10 without spin, by our plane-wave PAW DFT code. That relaxed the cell's atoms again at its volume, to 0.003 eV/Å, and found its force constants by perturbation theory, at 500 eV and the k-point (¼, ¼, ¼). They were interpolated to 4×4×4 wavevectors, with the long-ranged forces of the Born charges. A mode's diffusivity sums its couplings to the others by the heat flux, and we gave that sum's delta function a Gaussian's standard deviation of 2.1 meV, which is four spacings of the lower half of the modes. The modes have Bose–Einstein statistics, and the structure is frozen at every temperature. Anharmonicity, the long free paths of sound waves, any electrons' heat and a film's interfaces are left out.", "known_error": "It failed its check, and can read far too low. For 17 films of silicon nitride, silicon and carbon at room temperature, it gave a median 0.7 of the measured value, and 0.4 to 1.0 for eight in ten. It told them apart no better than one constant does. Hydrogenated silicon came out at a third of the measured value, and a bulk diamond-like carbon at under a tenth. Three carbon films read 0.8 to 1.5 at room temperature, and 0.4 to 0.9 at 100 K.", "cautions": ["Some of these results are doubtful; see the notes after them."], "at_300_k_w_per_m_k": 0.809, "along_x_y_and_z_at_300_k_w_per_m_k": [0.728, 0.934, 0.763], "by_temperature_w_per_m_k": {"100 K": 0.294, "150 K": 0.455, "200 K": 0.596, "250 K": 0.713, "300 K": 0.809, "400 K": 0.944, "500 K": 1.03, "600 K": 1.08}, "notes_on_the_results": {"cautions": ["In this cell, halving or doubling the Gaussian changes the value at 100 K by 18%."]}}, "dielectric_response": {"method": "Perturbation theory in r²SCAN+rVV10 by our DFT code, on a shifted 2×2×2 mesh, with the ions' part from the harmonic modes at Γ. One soft mode can dominate that part in a cell.", "known_error": "These weren't checked against measurements, and defect levels in a quenched cell's gap can inflate them. In 16 cells the electronic constant was a median 7% above that of a method in VASP, and the static one 11%.", "electronic_dielectric_constant": 5.77, "static_dielectric_constant": 7.42, "mean_born_charges_e": {"B": 0.3, "H": -0.15, "N": -1.97}}, "run_times": ["r²SCAN+rVV10 relaxation, perturbation theory with a field and Allen–Feldman sums in our DFT code (126 atoms): 505 s on 16 vCPUs (AMD EPYC)."]}